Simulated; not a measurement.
{"capacitor": "A film of polar (Pca2₁) ZrO₂ (001), 8 cation planes thick, at the polar bulk's lattice, between Ti-ended TiN(111) electrodes, with 1/2 O removed and 1/2 F added for each outermost cation at the top face", "model": "It's a periodic stack at 0 K, which starts as one domain with abrupt, coherent interfaces, though the search may move their outermost anions. One slab of the electrode joins the film's top to the next image's bottom, which shorts the capacitor. The cell's area is 80.0 Å², each plane has 6 of the film's cations, and the electrodes are strained onto it. Unless a change is named, the film starts stoichiometric, with each face ending in half of a plane of O, one for each outermost cation. Polarisation is counted from the cubic fluorite's, with every O kept between its two planes of cations.", "method": "Plane-wave PAW DFT in VASP 6.6.1 at 520 eV, with 2 irreducible k-points, Gaussian smearing of 0.15 eV and no spin. For each face the learned potential PET-MAD proposed structures, from a basin-hopping search of the registry and the outermost atoms' places, at one orientation of the electrode. Where it found several low ones, they were ranked by three DFT steps each, in a film of 6 cation planes whose middle was held as in the bulk. The whole stack's atoms and its third cell vector were then relaxed in r²SCAN+rVV10, with PET-MAD proposing the steps. Every other method is a single point on that structure. A barrier is the distance from the Fermi level to the film's band edge, extrapolated to its outermost cations along the straight line of the electrostatic potential at its middle's atoms, whose slope is the field. In a polar (001) fluorite that line is fitted with a tail from each face, which falls to 31% a plane, so its field is the one that the middle would have without the faces' distortions. r²SCAN+rVV10's edges are those of a crystal that repeats the film's middle, on a Γ-centred mesh and without spin–orbit coupling. Each other method's edges are those, moved by its difference from r²SCAN+rVV10 in the bulk. r²SCAN+rVV10, PBEsol, LDA and RPBE, whose gaps are too small, are each self-consistent in the whole stack, as is TASK, whose gap is wider. The values with HSE06's edges keep r²SCAN+rVV10's potential and Fermi level in the stack. The polarisation is the Berry phase of the crystal that repeats the middle, and the displacement field adds the electrons' response to the film's field, by PBEsol's optical permittivity. A layer's offset is null where it lacks a fifth or more of the bulk's anions. A contact is a pair within 1.2 times the sum of its covalent radii, and isn't a bond where anions lie between two metals.", "known_errors": "These ideal interfaces miss our marks against measured ones, which are rough, oxidised and full of defects. Our 52 barriers with HSE06's edges are a mean of 0.6 eV (28%) off, counting three that we couldn't calculate as wholly wrong, and their changes between electrodes 0.47 eV (94%), with 71% of signs right. In GaN the Fermi level always came out too near the valence band, by up to 1.2 eV. In our own tests, HSE06 in the whole stack differed from its edges alone by a mean of 0.15 eV, and by up to 0.7 (25%). An electrode twice as thick moved two stacks' barriers by up to 0.07 eV (3%), and Quantum ESPRESSO matched VASP's PBEsol barriers to a mean of 0.01 eV (under 1%). The barriers' changes on switching also miss our mark. Eight are a mean of 0.7 eV (130%) from measured ones, which is worse than guessing no change. SrRuO₃'s screening length on BaTiO₃ is 2.1 and 3.4 times two measured ones. An electrode twice as thick moved two stacks' changes by 0.05 eV (14 and 10%). The four built-in voltages that we checked against measurements were a mean of 1.3 V (about 190%) off, and two had the wrong sign. These energies have no measured values to be checked against. Faces of nearly the same energy can have very different barriers, and the search can miss a lower one. Between HfO₂, Hf₀.₅Zr₀.₅O₂ and ZrO₂ on one electrode, beyond the usual shift between those films, 30% of the barriers differed by over 0.25 eV (14% of their mean), and the worst by 2.5 eV, which can reverse the change on switching. So such a difference may come from the face that was found, and not from the film or electrode.", "numerical_checks": {"polarised_upwards": "The relaxation took 7 DFT points, and left a largest force of 0.041 eV/Å. With the faces' tails fitted, r²SCAN+rVV10's voltage across the film, as the top's barrier less the bottom's, is -0.19 V, where a plain line gives -0.24. A single point with spin ended with moments of up to 0.31 µB, on Ti, and an energy 0.112 eV a cell lower. A finer k-mesh moves PBEsol's barriers by up to 0.003 eV (0.1% of its gap), and the voltage across the film from -0.138 to -0.141 V (by 2%). Spin moves r²SCAN+rVV10's barriers by up to 0.023 eV (0.5% of its gap), and the voltage across the film from -0.191 to -0.166 V (by 13%).", "polarised_downwards": "The relaxation took 9 DFT points, and left a largest force of 0.041 eV/Å. With the faces' tails fitted, r²SCAN+rVV10's voltage across the film, as the top's barrier less the bottom's, is 0.52 V, where a plain line gives 0.53. A single point with spin ended with moments of up to 0.17 µB, on Ti, and an energy 0.018 eV a cell lower. A finer k-mesh moves PBEsol's barriers by up to 0.001 eV (0.0% of its gap), and the voltage across the film from 0.380 to 0.379 V (by 0%). Spin moves r²SCAN+rVV10's barriers by up to 0.003 eV (0.1% of its gap), and the voltage across the film from 0.524 to 0.528 V (by 1%)."}, "doubts": ["Some of these results are doubtful; see the notes after them."], "the_film's_bulk": {"lattice": "stress-free", "atoms_in_its_cell": 12, "that_cell's_r²SCAN+rVV10_edges_A": [5.269, 5.059, 5.081], "angles_deg": [90.0, 90.0, 90.0], "gaps_eV": {"r²SCAN+rVV10": 4.39, "PBEsol": 3.83, "LDA": 3.79, "RPBE": 3.93, "TASK": 5.1, "HSE06": 5.53}, "the_polar_phase's_r²SCAN+rVV10_polarisation_across_the_film_uC_per_cm2": 54.3, "its_PBEsol_optical_permittivity": 5.43}, "the_electrodes": {"crystal": "rock-salt TiN", "face": "Ti-ended TiN(111)", "r²SCAN+rVV10_bulk_a_b_c_A": [4.222, 4.222, 4.222], "principal_strains_to_fit_the_film_percent": [1.9, 1.7], "atomic_planes": 7, "atoms_in_its_first_plane": {"Ti": 10}}, "on_switching": {"about": "Each polarity has its own lowest interfaces, so these include any change in their bonding or registry, which a real electrode may not follow. The effective screening length is ε₀ times the barrier's change over the displacement field's, and is negative where that bonding outweighs the imperfect screening.", "the_bottom_electrode": {"electron_barrier_with_the_polarisation_pointing_away_less_towards_it_eV": {"r²SCAN+rVV10": 0.63, "PBEsol": 0.48, "LDA": 0.46, "RPBE": 0.54, "TASK": 0.9, "the_methods_agree_in_sign": "yes", "PBEsol_on_a_finer_k-mesh": 0.48, "r²SCAN+rVV10_with_spin": 0.61}, "r²SCAN+rVV10_effective_screening_length_A": 0.058}, "the_top_electrode": {"electron_barrier_with_the_polarisation_pointing_away_less_towards_it_eV": {"r²SCAN+rVV10": 0.08, "PBEsol": 0.04, "LDA": 0.03, "RPBE": 0.05, "TASK": 0.12, "the_methods_agree_in_sign": "too close to tell", "PBEsol_on_a_finer_k-mesh": 0.04, "r²SCAN+rVV10_with_spin": 0.08}, "r²SCAN+rVV10_effective_screening_length_A": 0.008}, "built-in_voltage_as_the_top's_electron_barrier_less_the_bottom's_interpolated_to_no_displacement_field_V": {"r²SCAN+rVV10": 0.18, "PBEsol": 0.13, "LDA": 0.12, "RPBE": 0.17, "TASK": 0.3, "the_methods_agree_in_sign": "yes"}, "mean_of_the_two_electron_barriers_upwards_less_downwards_eV": {"r²SCAN+rVV10": 0.27, "PBEsol": 0.22, "LDA": 0.21, "RPBE": 0.25, "TASK": 0.39, "the_methods_agree_in_sign": "yes"}, "energy_polarised_upwards_less_downwards_J_per_m2": {"r²SCAN+rVV10": -0.26, "PBEsol": -0.22, "LDA": -0.16, "RPBE": -0.32, "the_methods_agree_in_sign": "yes", "PBEsol_on_a_finer_k-mesh": -0.22, "r²SCAN+rVV10_with_spin": -0.28}, "r²SCAN+rVV10_voltage_on_the_top_electrode_that_would_make_both_equally_stable_to_first_order_V": 0.27}, "what_the_change_does": {"about": "These are against the same capacitor with no change. The changed face was searched afresh, so they include any change in its reconstruction or registry, which can outweigh a small change's own effect. The O goes to O₂ and the F comes from F₂ at 0 K, with no zero-point energy or correction of the molecule's binding.", "without_the_change": "It stays polar, with 85% of the bulk's polarisation across its middle.", "polarised_upwards": {"outcome": "It stays polar, with 94% of the bulk's polarisation across its middle.", "shift_of_the_top's_electron_barrier_eV": {"r²SCAN+rVV10": 0.43, "PBEsol": 0.33, "LDA": 0.32, "RPBE": 0.39, "TASK": 0.62, "the_methods_agree_in_sign": "yes"}, "energy_of_the_change_eV_for_each_atom_replaced": {"r²SCAN+rVV10": 0.48, "PBEsol": 0.57, "LDA": 0.73, "RPBE": 0.3, "the_methods_agree_in_sign": "yes", "PBEsol_on_a_finer_k-mesh": 0.58, "r²SCAN+rVV10_with_spin": 0.48}}, "polarised_downwards": {"outcome": "It stays polar, with 88% of the bulk's polarisation across its middle.", "shift_of_the_top's_electron_barrier_eV": {"r²SCAN+rVV10": -0.07, "PBEsol": -0.07, "LDA": -0.07, "RPBE": -0.06, "TASK": -0.06, "the_methods_agree_in_sign": "yes"}, "energy_of_the_change_eV_for_each_atom_replaced": {"r²SCAN+rVV10": 0.91, "PBEsol": 0.93, "LDA": 0.98, "RPBE": 0.84, "the_methods_agree_in_sign": "yes", "PBEsol_on_a_finer_k-mesh": 0.94, "r²SCAN+rVV10_with_spin": 0.94}}}, "polarised_upwards": {"outcome": "It stays polar, with 94% of the bulk's polarisation across its middle.", "between_the_outermost_cation_planes_A": 17.64, "barriers_at_the_bottom_and_top_eV": {"HSE06's edges on r²SCAN+rVV10's line-up": {"for_electrons": [1.28, 1.09], "for_holes": [4.29, 4.48]}, "r²SCAN+rVV10": {"for_electrons": [0.87, 0.68], "for_holes": [3.56, 3.76]}, "PBEsol": {"for_electrons": [0.73, 0.6], "for_holes": [3.14, 3.28]}, "LDA": {"for_electrons": [0.71, 0.57], "for_holes": [3.12, 3.26]}, "RPBE": {"for_electrons": [0.76, 0.62], "for_holes": [3.22, 3.36]}, "TASK": {"for_electrons": [1.05, 0.81], "for_holes": [4.1, 4.34]}, "PBEsol_on_a_finer_k-mesh": {"for_electrons": [0.74, 0.59], "for_holes": [3.14, 3.28]}, "r²SCAN+rVV10_with_spin": {"for_electrons": [0.85, 0.69], "for_holes": [3.59, 3.75]}}, "upward_field_in_the_film_MV_per_cm": {"r²SCAN+rVV10": -1.1, "PBEsol": -0.8, "LDA": -0.8, "RPBE": -0.8, "TASK": -1.3}, "r²SCAN+rVV10_in_the_middle": {"upward_polarisation_of_its_structure_at_no_field_uC_per_cm2": 51.2, "upward_displacement_field_uC_per_cm2": 50.7, "strain_across_the_film_percent": 0.0}, "r²SCAN+rVV10_cation_planes_from_the_bottom": {"height_A": [0.0, 2.5, 5.05, 7.59, 10.13, 12.67, 15.22, 17.64], "cations'_offset_above_their_layer's_anions_A": [null, 0.26, 0.27, 0.27, 0.28, 0.27, 0.26, null], "that_offset_in_the_bulk_A": [0.29, 0.29, 0.29, 0.29, 0.29, 0.29, 0.29, 0.29], "states_at_the_Fermi_level_per_eV_and_cation": [0.24, 0.017, 0.0019, 0.00031, 0.00059, 0.0077, 0.077, 0.28], "cations'_mean_Bader_charge_e": [2.22, 2.67, 2.68, 2.68, 2.68, 2.68, 2.64, 1.78]}, "r²SCAN+rVV10_interfaces": {"bottom": {"outermost_cations_to_the_electrode's_first_plane_A": 2.79, "that_plane's_buckling_A": 0.17, "outermost_non-metals'_heights_beyond_those_cations_A": {"O": [1.46, 1.48, 1.55, 1.55, 1.64, 1.64]}, "contacts_from_the_film_to_the_electrode": [{"pair": "O–Ti", "per_nm2": 22.5, "shortest_and_mean_A": [2.08, 2.15]}, {"pair": "Zr–Ti", "per_nm2": 25.0, "shortest_and_mean_A": [2.92, 3.44]}], "Bader_charge_of_the_electrode's_nearer_half_e_per_nm2": 5.98, "outermost_non-metals'_mean_Bader_charges_e": {"O": -1.41}, "search": "PET-MAD relaxed 192 structures, and DFT tried 4. In J/m² over the chosen one they had 0.03, 0.00, 0.02, 0.06 in r²SCAN+rVV10, roughly, and -0.03, 0.00, 0.00, 0.08 on PET-MAD."}, "top": {"outermost_cations_to_the_electrode's_first_plane_A": 2.62, "that_plane's_buckling_A": 0.19, "outermost_non-metals'_heights_beyond_those_cations_A": {"F": [0.51, 0.67, 0.7], "O": [1.24, 1.36, 1.41]}, "contacts_from_the_film_to_the_electrode": [{"pair": "O–Ti", "per_nm2": 11.3, "shortest_and_mean_A": [2.04, 2.16]}, {"pair": "F–Ti", "per_nm2": 3.8, "shortest_and_mean_A": [2.07, 2.15]}, {"pair": "Zr–Ti", "per_nm2": 25.0, "shortest_and_mean_A": [2.89, 3.26]}], "the_film_is_reconstructed_here": "Its atoms under the outermost cations lie up to 0.7 Å from the bulk's sites.", "Bader_charge_of_the_electrode's_nearer_half_e_per_nm2": 3.84, "outermost_non-metals'_mean_Bader_charges_e": {"F": -0.84, "O": -1.44}, "search": "PET-MAD relaxed 192 structures, and DFT tried 4. In J/m² over the chosen one they had 0.00, 0.04, 0.08, 0.21 in r²SCAN+rVV10, roughly, and 0.00, 0.02, 0.03, 0.04 on PET-MAD."}}, "r²SCAN+rVV10_structure": {"formula": "O93Zr48F3Ti40N30", "cell_A": [[5.269, 0.0, 0.0], [0.0, 15.177, 0.0], [-1.602, -6.63, 30.124]], "only_these_atoms_are_printed": "those from 0.7 Å inside the outermost cations' planes to 3.7 Å outside", "atoms_x_y_z_A": "Ti 0.68 4.50 -2.88; Ti 3.34 3.00 -2.86; Ti 3.25 6.04 -2.82; Ti 0.71 10.51 -2.80; Ti 3.33 12.13 -2.80; Ti 0.57 7.53 -2.78; Ti 3.21 9.04 -2.77; Ti 0.59 1.52 -2.77; Ti 3.32 15.16 -2.71; Ti 0.68 13.63 -2.71; O 1.56 3.07 -1.64; O 4.20 4.52 -1.64; O 4.04 7.50 -1.55; O 1.47 6.02 -1.55; O 4.13 1.59 -1.48; O 1.43 8.94 -1.46; Zr 2.52 7.63 -0.04; Zr 5.17 15.16 -0.03; Zr 5.22 10.13 -0.01; Zr 2.64 2.49 0.02; Zr 2.54 12.69 0.02; Zr 5.27 5.08 0.04; Zr 5.08 12.48 17.44; Zr 2.50 0.36 17.56; Zr 0.19 2.53 17.62; Zr 2.75 4.66 17.71; Zr 0.20 7.94 17.74; Zr 2.81 9.94 17.78; F 1.77 11.80 18.15; F 1.71 6.38 18.31; F 4.37 6.17 18.34; O 0.80 0.85 18.88; O 0.85 3.99 19.00; O 3.42 14.44 19.05; Ti 1.82 2.42 20.13; Ti 1.65 11.53 20.20; Ti 4.34 0.85 20.22; Ti 4.33 10.02 20.24; Ti 4.38 3.95 20.28; Ti 1.67 14.61 20.30; Ti 4.29 13.07 20.30; Ti 1.68 8.58 20.31; Ti 4.32 7.01 20.31; Ti 1.68 5.42 20.32; N 5.24 2.43 21.33"}}, "polarised_downwards": {"outcome": "It stays polar, with 88% of the bulk's polarisation across its middle.", "between_the_outermost_cation_planes_A": 17.56, "barriers_at_the_bottom_and_top_eV": {"HSE06's edges on r²SCAN+rVV10's line-up": {"for_electrons": [0.65, 1.18], "for_holes": [4.92, 4.39]}, "r²SCAN+rVV10": {"for_electrons": [0.24, 0.77], "for_holes": [4.19, 3.67]}, "PBEsol": {"for_electrons": [0.25, 0.63], "for_holes": [3.62, 3.24]}, "LDA": {"for_electrons": [0.25, 0.61], "for_holes": [3.58, 3.22]}, "RPBE": {"for_electrons": [0.21, 0.66], "for_holes": [3.76, 3.31]}, "TASK": {"for_electrons": [0.15, 0.93], "for_holes": [4.99, 4.21]}, "PBEsol_on_a_finer_k-mesh": {"for_electrons": [0.25, 0.63], "for_holes": [3.62, 3.24]}, "r²SCAN+rVV10_with_spin": {"for_electrons": [0.24, 0.77], "for_holes": [4.19, 3.67]}}, "upward_field_in_the_film_MV_per_cm": {"r²SCAN+rVV10": 3.0, "PBEsol": 2.2, "LDA": 2.0, "RPBE": 2.6, "TASK": 4.4}, "r²SCAN+rVV10_in_the_middle": {"upward_polarisation_of_its_structure_at_no_field_uC_per_cm2": -47.5, "upward_displacement_field_uC_per_cm2": -46.1, "strain_across_the_film_percent": 0.1}, "r²SCAN+rVV10_cation_planes_from_the_bottom": {"height_A": [0.0, 2.32, 4.89, 7.43, 9.98, 12.52, 15.07, 17.56], "cations'_offset_above_their_layer's_anions_A": [null, -0.23, -0.25, -0.26, -0.26, -0.26, -0.25, null], "that_offset_in_the_bulk_A": [-0.29, -0.29, -0.29, -0.29, -0.29, -0.29, -0.29, -0.29], "states_at_the_Fermi_level_per_eV_and_cation": [0.36, 0.11, 0.065, 0.0065, 0.0018, 0.0024, 0.021, 0.23], "nearest_phase_of_each_pair_of_neighbouring_layers": ["polar downwards, but distorted", "polar downwards", "polar downwards", "polar downwards", "polar downwards", "polar downwards", "polar downwards"], "cations'_mean_Bader_charge_e": [1.9, 2.63, 2.67, 2.68, 2.68, 2.68, 2.67, 2.13]}, "r²SCAN+rVV10_interfaces": {"bottom": {"outermost_cations_to_the_electrode's_first_plane_A": 2.6, "that_plane's_buckling_A": 0.28, "outermost_non-metals'_heights_beyond_those_cations_A": {"O": [1.27, 1.29, 1.31, 1.34, 1.51, 1.51]}, "contacts_from_the_film_to_the_electrode": [{"pair": "O–Ti", "per_nm2": 22.5, "shortest_and_mean_A": [2.01, 2.15]}, {"pair": "Zr–Ti", "per_nm2": 23.8, "shortest_and_mean_A": [2.74, 3.24]}], "the_film_is_reconstructed_here": "Its atoms under the outermost cations lie up to 0.7 Å from the bulk's sites.", "Bader_charge_of_the_electrode's_nearer_half_e_per_nm2": 5.69, "outermost_non-metals'_mean_Bader_charges_e": {"O": -1.42}, "search": "PET-MAD relaxed 192 structures, and DFT tried 4. In J/m² over the chosen one they had 0.04, 0.00, 0.00, 0.06 in r²SCAN+rVV10, roughly, and -0.00, 0.00, 0.04, 0.44 on PET-MAD."}, "top": {"outermost_cations_to_the_electrode's_first_plane_A": 2.87, "that_plane's_buckling_A": 0.12, "outermost_non-metals'_heights_beyond_those_cations_A": {"F": [1.1, 1.22, 1.49], "O": [1.61, 1.72, 1.76]}, "contacts_from_the_film_to_the_electrode": [{"pair": "O–Ti", "per_nm2": 11.3, "shortest_and_mean_A": [2.01, 2.09]}, {"pair": "F–Ti", "per_nm2": 7.5, "shortest_and_mean_A": [2.03, 2.24]}, {"pair": "Zr–Ti", "per_nm2": 23.8, "shortest_and_mean_A": [3.11, 3.45]}], "Bader_charge_of_the_electrode's_nearer_half_e_per_nm2": 4.4, "outermost_non-metals'_mean_Bader_charges_e": {"F": -0.85, "O": -1.41}, "search": "PET-MAD relaxed 192 structures, and DFT tried 4. In J/m² over the chosen one they had 0.00, 0.00, 0.01, 0.02 in r²SCAN+rVV10, roughly, and 0.00, 0.01, 0.02, 0.02 on PET-MAD."}}, "r²SCAN+rVV10_structure": {"formula": "O93Zr48F3Ti40N30", "cell_A": [[5.269, 0.0, 0.0], [0.0, 15.177, 0.0], [-1.741, 4.747, 30.109]], "only_these_atoms_are_printed": "those from 0.7 Å inside the outermost cations' planes to 3.7 Å outside", "atoms_x_y_z_A": "N 5.15 7.54 -3.70; N 2.57 9.05 -3.70; N 5.13 1.48 -3.70; N 5.20 13.65 -3.68; N 2.51 15.16 -3.68; Ti 3.31 4.49 -2.70; Ti 0.88 12.06 -2.69; Ti 3.52 10.64 -2.69; Ti 0.67 3.05 -2.69; Ti 0.75 5.99 -2.60; Ti 3.38 1.53 -2.58; Ti 3.44 13.62 -2.57; Ti 0.81 9.08 -2.57; Ti 3.44 7.54 -2.44; Ti 0.79 15.18 -2.43; O 4.38 12.02 -1.51; O 1.75 10.68 -1.51; O 1.50 4.36 -1.34; O 4.13 3.21 -1.31; O 4.43 9.20 -1.29; O 1.80 13.49 -1.27; Zr 0.35 2.45 -0.02; Zr 3.01 4.99 -0.02; Zr 2.79 15.05 0.01; Zr 0.15 7.62 0.01; Zr 2.82 9.78 0.01; Zr 0.19 12.88 0.02; Zr 0.18 5.10 17.50; Zr 0.19 10.02 17.54; Zr 2.82 2.38 17.55; Zr 2.82 12.65 17.57; Zr 2.77 7.46 17.58; Zr 0.18 15.17 17.65; F 4.56 11.60 18.66; F 1.86 11.11 18.79; F 3.41 9.17 19.06; O 0.79 13.81 19.18; O 3.41 3.29 19.28; O 0.77 4.54 19.33; Ti 1.64 6.19 20.39; Ti 1.66 0.16 20.39; Ti 4.30 7.67 20.40; Ti 1.60 9.25 20.41; Ti 4.27 1.72 20.42; Ti 4.38 13.86 20.43; Ti 1.68 12.44 20.46; Ti 4.30 4.67 20.47; Ti 1.70 3.20 20.48; Ti 4.33 10.79 20.50"}}, "notes_on_the_results": {"doubts": ["With the film polarised downwards, in r²SCAN+rVV10 a band edge at a face is within 0.3 eV of the Fermi level or past it, so carriers may spill into the film and screen it more than they would with the true gap.", "With the film polarised downwards, the bottom face's electron barrier hardly rises from PBEsol to r²SCAN+rVV10, though the gap does, so electrons in the film probably pin it, and its value with HSE06's edges may be too high.", "In the capacitor that it's compared with, in r²SCAN+rVV10 a band edge at a face is within 0.3 eV of the Fermi level or past it, so carriers may spill into the film and screen it more than they would with the true gap.", "In the capacitor that it's compared with, the top face's electron barrier hardly rises from PBEsol to r²SCAN+rVV10, though the gap does, so electrons in the film probably pin it, and its value with HSE06's edges may be too high."]}, "run_times": ["r²SCAN+rVV10 relaxation of the film's bulk crystal in VASP (12 atoms): 608 s on 32 vCPUs (AMD EPYC).", "r²SCAN+rVV10, PBEsol, LDA, RPBE, TASK band edges of the film's bulk crystal in VASP (12 atoms): 92 s on 32 vCPUs (AMD EPYC).", "HSE06 band edges of the film's bulk crystal in VASP (12 atoms): 2,387 s on 32 vCPUs (AMD EPYC).", "r²SCAN+rVV10 Berry phases and PBEsol optical permittivity of the film's bulk crystal in VASP (12 atoms): 736 s on 32 vCPUs (AMD EPYC).", "r²SCAN+rVV10 relaxation of an electrode's bulk crystal in VASP (8 atoms): 752 s on 16 vCPUs (AMD EPYC).", "r²SCAN+rVV10 relaxation and single points of a molecule in VASP, 2 runs (2 atoms): 257 to 313 s each on 16 vCPUs (AMD EPYC).", "search for an interface's structure with the learned potential PET-MAD, 4 runs (142 atoms): 647 to 816 s each on 32 vCPUs (AMD EPYC, Intel Xeon).", "first relaxation of a capacitor with the learned potential PET-MAD, 18 runs (178 to 214 atoms): 14 to 28 s each on 8 vCPUs (AMD EPYC, Intel Xeon).", "r²SCAN+rVV10 relaxation of a capacitor in VASP, with steps from PET-MAD, 18 runs (178 to 214 atoms): 2,398 to 12,395 s each on 32 vCPUs (AMD EPYC, Intel Xeon).", "r²SCAN+rVV10 single point of a capacitor in VASP, with Bader charges by critic2, 3 runs (214 atoms): 1,575 to 2,128 s each on 32 vCPUs (AMD EPYC, Intel Xeon).", "PBEsol, LDA, RPBE single points of a capacitor in VASP, 3 runs (214 atoms): 1,898 to 2,967 s each on 32 vCPUs (AMD EPYC, Intel Xeon).", "PBEsol single point of a capacitor in VASP, 3 runs (214 atoms): 2,776 to 3,545 s each on 32 vCPUs (AMD EPYC).", "r²SCAN+rVV10 single point of a capacitor with spin in VASP, 3 runs (214 atoms): 3,915 to 5,208 s each on 32 vCPUs (AMD EPYC, Intel Xeon).", "TASK single point of a capacitor in VASP, 3 runs (214 atoms): 1,565 to 2,896 s each on 32 vCPUs (AMD EPYC).", "r²SCAN+rVV10 band edges and Berry phase of a crystal that repeats the film's middle in VASP, 3 runs (12 atoms): 80 to 111 s each on 32 vCPUs (AMD EPYC, Intel Xeon)."]}